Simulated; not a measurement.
{"formula": "Zr3N4", "space_group": "I-43d", "property": "point defect", "of": {"defect": "P on N's site"}, "method": {"name": "DD-RSH-CAM supercell at one k-point, with the atoms held where r²SCAN left them after a search in PBEsol, and corrected for its size", "program": "VASP 6.6.1, with our DFT code for the band gap and the permittivities, and pydefect 0.10.1 for the correction", "known_error": "This sort of defect wasn't checked systematically, but donors' levels deeper than 0.1 eV were 0.4 eV from measured ones on average, and anion vacancies' 0.2 eV."}, "notes": ["VASP then ran DD-RSH-CAM on three of the defect's structures and on the perfect cell, with the atoms held. Those are the states that were stable in r²SCAN or might become so, and the hybrid hasn't tested any other charge. The valence-band top is the perfect cell's highest level, moved by r²SCAN's step from its k-point to the true top, and the gap of 1.4 eV is DD-RSH-CAM's by our DFT code. DD-RSH-CAM's share of exact exchange falls from 100% at short range to 9% at long range, which is the inverse of the crystal's electronic permittivity, and is half way between at 0.3 Å. Where a band edge is made of d levels whose shell isn't full, DD-RSH-CAM's gap can be far too wide: by 1 to 3 eV in the monoxides from MnO to NiO (Liu et al., 2020, J. Phys.: Condens. Matter 32, 015502). In our tests it is 0.7 eV too wide in TiO₂, whose shell is empty, and in LiCoO₂, whose cobalt has no moment, it is 6.5 eV where HSE06 gives 4.2.", "An electron that might trap itself beside it wasn't sought. Only the nearest neighbours are listed, so longer bonds may be left out.", "The remaining notes are on the crystal's structure and ground state.", "The measured crystal that matches it was made under high pressure, and may be only metastable at normal pressure.", "A real form can lie above another if it is made at high pressure or temperature. DFT can also misrank two forms, as r²SCAN puts rutile above anatase, and hcp Co above bcc."], "caution": "The crystal's structure or ground state is in some doubt; see the notes after the results.", "structure": {"cell": {"a": 6.776}, "sites": [["Zr", "12a", 0.375, 0, 0.25], ["N", "16c", 0.0647, 0.0647, 0.0647]], "relaxed_in": "r²SCAN", "starting_structure": "a measured one from the Crystallography Open Database"}, "values": {"host_band_gap_eV": 1.44, "stable_charges": [2, 0], "transition_levels": [{"charges": "+2/0", "above_valence_band_eV": 0.55, "below_conduction_band_eV": 0.89}]}, "ground_state": {"method": "r²SCAN", "program": "our DFT code", "energy_above_hull_meV_per_atom": 61, "magnetic_order": "none"}, "notes_on_the_results": {"notes": ["Charges from +2 to −2 were calculated, in a supercell of 56 atoms whose images lie 9.6 Å apart. There, at one mean-value k-point, away from Γ, VASP relaxed 14 defect structures with PBEsol, and then, with r²SCAN, the best at each charge that the defect held. A relaxation stops, often at its first step in the second functional, once it is predicted to gain under 4 meV more in the first or 8 meV in the second, and that gain is counted. One that runs out of steps may have up to 50 meV left. The size correction (after Kumagai and Oba) uses a static permittivity of 44.", "As the Fermi level rises through the gap, the defect's charge goes from +2 to 0. (+2/0) lies 0.55 eV above the valence-band top and 0.89 eV below the conduction-band bottom. It takes more than one electron at once (negative U), and there the charge +1 lies 0.40 eV higher. No negative state was found to be stable in the gap.", "Counting from the valence-band top, the study from r²SCAN's energies, in HSE06's gap of 1.6 eV, has (+2/0) at 0.61 eV. That puts (+2/0) 0.95 eV below HSE06's conduction-band bottom.", "At a charge of 0, it has 6 Zr at 2.45 to 2.51 Å and 4 N at 2.65 to 2.89 Å, where N had 6 Zr at 2.22 to 2.49 Å and 4 N at 2.66 to 2.93 Å. At a charge of +2, it has 3 N at 1.79 to 2.83 Å and 4 Zr at 2.42 to 2.65 Å, where N had 6 Zr at 2.22 to 2.49 Å and 3 N at 2.66 Å (of which 2 Zr are now 2.52 to 2.64 Å away), and lies 0.4 Å off the site.", "The remaining notes are on the crystal's structure and ground state.", "The crystal lies 61 meV per atom above another structure of this formula, one from the Materials Project in space group Pnma.", "At its size, the gap in r²SCAN is typically 20 to 40% too narrow, by our tests, and can be under half the real one."]}, "run_times": {"this_property": ["Our DFT code, r²SCAN DFPT permittivity and Born charges with their ground state (14 atoms, 6×6×6 k-mesh, further k-points of its own for the field's response): 17 s on 16 vCPUs (AMD EPYC).", "Our DFT code, RPA@r²SCAN dielectric matrix at one q-point with its ground state (14 atoms, 2×2×2 k-mesh, 649 empty bands, 150 eV screening cutoff): 5 s on 16 vCPUs (AMD EPYC).", "Our DFT code, DD-RSH-CAM single point (14 atoms, 5×5×5 k-mesh): 32 s on 16 vCPUs (Intel Xeon).", "Our DFT code, DD-RSH-CAM's screened stand-in single point with band energies (14 atoms, 5×5×5 k-mesh, bands at 1 k-point): 37 s on 16 vCPUs (Intel Xeon).", "Our DFT code, r²SCAN single point (14 atoms, 4×4×4 k-mesh): 8 s on 4 vCPUs (AMD EPYC).", "Our DFT code, HSE06 single point with band energies (14 atoms, 5×5×5 k-mesh, bands at 1 k-point): 42 s on 16 vCPUs (AMD EPYC).", "Our DFT code, r²SCAN single point with band energies (14 atoms, 5×5×5 k-mesh, bands at 4 k-points): 7 s on 4 vCPUs (AMD EPYC).", "Our DFT code, r²SCAN DFPT Γ-point phonons, permittivity and Born charges with their ground state (14 atoms, 6×6×6 k-mesh, further k-points of its own for the field's response): 42 s on 16 vCPUs (AMD EPYC).", "pydefect, finite-size charge corrections, 17 runs: 2 to 3 s each on 4 vCPUs, summing to 37 s.", "Its runs, timed or not, include those on the perfect crystal, and the semilocal search for the defect's structures."]}}